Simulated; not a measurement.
{"formula": "MgSbO2Cl", "space_group": "P2_1/m", "property": "spin–orbit splittings at the band edges", "method": {"name": "r²SCAN with spin–orbit coupling", "program": "dft", "known_error": "In our tests on 11 semiconductors with no atom heavier than tellurium, r²SCAN's split-off energies were typically 5% under the measured ones (in Carrier and Wei, arXiv:cond-mat/0403409), while its gaps are usually too narrow, and its spin splittings have had only one test against measurement (Sakano et al., arXiv:1205.3005)."}, "notes": ["The bands, and so the gap, were made self-consistent with spin–orbit coupling, with no atom moved.", "The crystal has an inversion, which with time reversal keeps every level twofold, so no band's spins are split.", "Coordinates of k are in the reciprocal axes of the conventional cell.", "The remaining notes are on the crystal's structure and ground state.", "The gap in r²SCAN+rVV10 is typically 20 to 30% too narrow, by our tests."], "values": {"r²SCAN_gap_without_the_coupling_eV": 3.68, "r²SCAN_gap_with_the_coupling_eV": 3.65, "valence_top_at": "near k = (0.17, 0, 0.35)", "conduction_bottom_at": "near k = (0.5, 0.35, −0.5)", "valence_spin_splitting_meV": 0, "valence_spin_splitting_coefficient_α_eV_Å": 0, "conduction_spin_splitting_meV": 0, "conduction_spin_splitting_coefficient_α_eV_Å": 0}, "structure": {"cell": {"a": 5.718, "b": 3.904, "c": 7.287, "beta": 100.2}, "sites": [["Mg", "2e", 0.1314, 0.25, 0.3965], ["Sb", "2e", 0.1958, 0.25, 0.8985], ["O", "2e", -0.0014, 0.25, 0.6423], ["O", "2e", 0.9665, 0.25, 0.1017], ["Cl", "2e", 0.5271, 0.25, 0.3228]], "relaxed_in": "r²SCAN+rVV10", "starting_structure": "a calculated one, made by putting other elements into a structure from the Materials Project or the Crystallography Open Database and relaxing it with the learned potential PET-OMat"}, "ground_state": {"method": "r²SCAN+rVV10", "program": "dft", "energy_above_hull_meV_per_atom": 12, "magnetic_order": "none"}, "notes_on_the_results": {"notes": ["Without the coupling, neither edge is a threefold level that lies clear of the other bands, so no split-off energy is given."]}, "run_times": {"this_property": ["r²SCAN single point, 2 runs (10 atoms): 7 s (60 k-points) and 15 s (240 k-points) on 4 vCPUs (Intel Xeon).", "r²SCAN single point with band energies, 3 runs (10 atoms, 60 k-points): from 10 s (bands at 10 k-points) to 15 s (bands at 42 k-points) on 4 vCPUs (Intel Xeon), summing to 40 s.", "r²SCAN+SOC single point with band energies (10 atoms, 60 k-points, with a search for the band edges over many further k-points): 10 s on 16 vCPUs (Intel Xeon).", "Together these used 6.8 vCPU-minutes."]}}